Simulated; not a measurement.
{"formula": "Sr3Ti5O12", "space_group": "C2/c", "property": "band gap", "method": {"name": "HSE06, without phonons or spin–orbit coupling", "program": "dft", "known_error": "In our tests on seven magnetic oxides of Ti or V, HSE06's gap was 0.9 to 2.2 eV wider than the measured one."}, "notes": ["HSE06's band edges were sought on its k-mesh, at points where the ground state's bands lie at or near their edges, and where its own levels pointed to a narrower gap. So a place that symmetry doesn't fix is usually taken from those bands, and is only rough.", "HSE06 can hold up moments and open a false gap in a compound that is really a metal, as many with one d electron or a mixed valence are.", "Coordinates of k are in the reciprocal axes of the conventional cell.", "The remaining notes are on the crystal's structure and ground state.", "r²SCAN+U can choose the wrong magnetic order, or give one to a crystal that really has none.", "A U can give moments to a compound with one d electron that really has none, as it does the metal SrVO₃, and VO₂, whose ions really pair.", "With a U, an order of the d orbitals can distort a crystal far more than it really does."], "caution": "The crystal's structure or ground state is in some doubt; see the notes after the results.", "values": {"band_gap_eV": 2.37, "gap_type": "indirect", "valence_top_at": "zone-boundary point k = (0, 1, 0.5)", "conduction_bottom_at": "Γ", "least_direct_gap_eV": 2.41, "least_direct_gap_at": "near k = (0, 0.51, 0.17)", "sizes_of_the_largest_moments_within_atomic_spheres_μB": {"Ti": 0.7}}, "structure": {"cell": {"a": 12.89, "b": 18.274, "c": 11.15, "beta": 125.16}, "sites": [["Sr", "4e", 0, 0.1251, 0.25], ["Sr", "4e", 0, 0.6257, 0.25], ["Sr", "8f", 0.0619, 0.3129, 0.1245], ["Sr", "8f", 0.1862, 0.0627, 0.8742], ["Ti", "4a", 0, 0, 0], ["Ti", "4b", 0, 0.5, 0], ["Ti", "4c", 0.25, 0.25, 0], ["Ti", "4d", 0.25, 0.25, 0.5], ["Ti", "8f", 0.0639, 0.1877, 0.6249], ["Ti", "8f", 0.1877, 0.4384, 0.3736], ["Ti", "8f", 0.2494, 0.1258, 0.2487], ["O", "8f", 0.0098, 0.094, 0.613], ["O", "8f", 0.0561, 0.2552, 0.916], ["O", "8f", 0.0892, 0.4009, 0.605], ["O", "8f", 0.0981, 0.21, 0.4883], ["O", "8f", 0.1105, 0.4939, 0.9166], ["O", "8f", 0.1356, 0.0519, 0.1979], ["O", "8f", 0.1361, 0.4443, 0.1809], ["O", "8f", 0.1428, 0.0408, 0.4911], ["O", "8f", 0.1467, 0.3449, 0.3856], ["O", "8f", 0.1858, 0.1985, 0.3002], ["O", "8f", 0.205, 0.192, 0.8129], ["O", "8f", 0.2343, 0.3459, 0.8996]], "relaxed_in": "r²SCAN+U (U = 1.4 eV on Ti)", "starting_structure": "a calculated one from the Alexandria database"}, "ground_state": {"method": "r²SCAN+U", "program": "dft", "energy_above_hull_meV_per_atom": 31, "band_gap_eV": 1.47, "magnetic_order": "antiferromagnetic", "kind_of_order_is_decided_in_this_method": false}, "notes_on_the_results": {"notes": ["The remaining notes are on the crystal's structure and ground state.", "The crystal's structure is within 0.1 Å of space group Ia-3d.", "The crystal's relaxation began in space group Ia-3d with 80 atoms in the primitive cell, and didn't keep that symmetry.", "The magnetic order is undecided, since the lowest states are too close to rank with confidence."]}, "run_times": {"this_property": ["HSE06 single point with band energies (80 atoms, 4 k-points, bands at 1 k-point, spin-polarised): 2.2 min on 32 vCPUs (AMD EPYC)."]}}